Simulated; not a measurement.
{"formula": "CdV2O6", "space_group": "C2/m", "property": "point defect", "of": {"defect": "Li on Cd's site"}, "method": {"name": "DD-RSH-CAM supercell at one k-point, with the atoms held where r²SCAN left them after a search in PBEsol, and corrected for its size", "program": "VASP 6.6.1, with our DFT code for the band gap and the permittivities, and pydefect 0.10.1 for the correction", "known_error": "Four deep acceptors' levels were 0.4 to 1.2 eV deeper than measured."}, "notes": ["Charges from +3 to −1 were calculated, in a supercell of 72 atoms whose images lie 9.9 Å apart. There, at one mean-value k-point, away from Γ, VASP relaxed 16 defect structures with PBEsol, and then, with r²SCAN, the best at each charge that the defect held. A relaxation stops, often at its first step in the second functional, once it is predicted to gain under 4 meV more in the first or 8 meV in the second, and that gain is counted. One that runs out of steps may have up to 50 meV left. The size correction (after Kumagai and Oba) uses a static permittivity of 9 to 27 by axis.", "VASP then ran DD-RSH-CAM on four of the defect's structures and on the perfect cell, with the atoms held. Those are the states that were stable in r²SCAN or might become so, and the hybrid hasn't tested any other charge. The valence-band top is the perfect cell's highest level, moved by r²SCAN's step from its k-point to the true top, and the gap of 4.7 eV is DD-RSH-CAM's by our DFT code. DD-RSH-CAM's share of exact exchange falls from 100% at short range to 19% at long range, which is the inverse of the crystal's electronic permittivity, and is half way between at 0.3 Å. Where a band edge is made of d levels whose shell isn't full, DD-RSH-CAM's gap can be far too wide: by 1 to 3 eV in the monoxides from MnO to NiO (Liu et al., 2020, J. Phys.: Condens. Matter 32, 015502). In our tests it is 0.7 eV too wide in TiO₂, whose shell is empty, and in LiCoO₂, whose cobalt has no moment, it is 6.5 eV where HSE06 gives 4.2.", "This Li has no valence electron left to give once the defect's charge is −1, so at +1 the further holes are on the host's atoms. Only the nearest neighbours are listed, so longer bonds may be left out.", "The remaining notes are on the crystal's structure and ground state.", "In our tests on thirteen oxides of pentavalent V, the gap in r²SCAN was from 13% narrower than the measured one to 30% wider, and more often wider."], "caution": "Some of these results are doubtful; see the notes after them.", "structure": {"cell": {"a": 9.403, "b": 3.538, "c": 6.979, "beta": 112.48}, "sites": [["Cd", "2a", 0, 0, 0], ["V", "4i", 0.1863, 0, 0.6398], ["O", "4i", 0.0298, 0, 0.6976], ["O", "4i", 0.3051, 0, 0.4361], ["O", "4i", 0.3338, 0, 0.8706]], "relaxed_in": "r²SCAN", "starting_structure": "a measured one from the Crystallography Open Database"}, "values": {"host_band_gap_eV": 4.69, "stable_charges": [1, -1], "further_charges_may_be_stable": true, "transition_levels": [{"charges": "+1/-1", "above_valence_band_eV": 1.7, "below_conduction_band_eV": 2.98}]}, "ground_state": {"method": "r²SCAN", "program": "our DFT code", "energy_above_hull_meV_per_atom": 0, "magnetic_order": "none"}, "notes_on_the_results": {"notes": ["As the Fermi level rises through the gap, the defect's charge goes from +1 to −1. (+1/−1) lies 1.70 eV above the valence-band top and 2.98 eV below the conduction-band bottom. It takes more than one electron at once, but there the charge 0 lies 0.08 eV higher, so near that a negative U isn't shown.", "Counting from the valence-band top, the study from r²SCAN's energies, in HSE06's gap of 3.7 eV, has (+1/−1) at 0.90 eV. That puts (+1/−1) 2.79 eV below HSE06's conduction-band bottom.", "At a charge of −1, it has 6 O at 2.17 to 2.32 Å, where Cd had 6 O at 2.23 to 2.30 Å. At a charge of +1, it has 5 O at 1.98 to 2.41 Å, where Cd had 6 O at 2.23 to 2.30 Å (of which 1 O is now 2.52 Å away), and lies 0.3 Å off the site, and one O atom has moved 1.1 Å off its site, and two O have formed a bond of 1.44 Å.", "At a charge of 0, DD-RSH-CAM leaves a force of 2.1 eV/Å, net of any in the perfect cell, on an atom of a localised state that misses being stable by 0.08 eV, so that state might gain up to some tenths of an eV by relaxing.", "Another form of this crystal is 1 meV per atom lower, so this one may be unstable to a distortion that this supercell can't hold."]}, "run_times": {"this_property": ["Our DFT code, r²SCAN DFPT permittivity and Born charges with their ground state (9 atoms, 144 k-points, further k-points of its own for the field's response): 10 s on 16 vCPUs (AMD EPYC).", "Our DFT code, RPA@r²SCAN dielectric matrix at one q-point with its ground state (9 atoms, 9 k-points, 963 empty bands, 150 eV screening cutoff): 12 s on 16 vCPUs (Intel Xeon).", "Our DFT code, DD-RSH-CAM single point (9 atoms, 100 k-points): 43 s on 16 vCPUs (AMD EPYC).", "Our DFT code, DD-RSH-CAM's screened stand-in single point with band energies (9 atoms, 100 k-points, bands at 6 k-points): 46 s on 16 vCPUs (AMD EPYC).", "Our DFT code, r²SCAN single point (9 atoms, 100 k-points): 6 s on 4 vCPUs (Intel Xeon 6975P-C).", "Our DFT code, HSE06 single point with band energies (9 atoms, 100 k-points, bands at 6 k-points): 36 s on 16 vCPUs (AMD EPYC).", "Our DFT code, r²SCAN single point with band energies (9 atoms, 225 k-points, bands at 4 k-points): 15 s on 4 vCPUs (Intel Xeon Platinum 8259CL).", "Our DFT code, r²SCAN DFPT Γ-point phonons, permittivity and Born charges with their ground state (9 atoms, 144 k-points, further k-points of its own for the field's response): 14 s on 16 vCPUs (AMD EPYC).", "pydefect, finite-size charge corrections, 26 runs: 2 to 4 s each on 4 vCPUs (AMD EPYC), summing to 63 s.", "Its runs, timed or not, include those on the perfect crystal, and the semilocal search for the defect's structures."]}}